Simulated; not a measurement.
{"formula": "NiGe2", "space_group": "Fm-3m", "property": "orbital make-up of the electronic states", "method": {"name": "r²SCAN, with Löwdin's projections of the states", "program": "our DFT code", "known_error": "In our tests on 61 crystals, our DFT code and VASP agreed within 0.05 eV on a centre and 1 point on a share nine times in ten, but another choice of orbitals often changes a share by 10 to 60% of itself, and typically moves a centre by 0.1 eV, or by 0.3 for an early metal's d and 0.7 for a metal's p."}, "notes": ["Our DFT code projects the states on free atoms' orbitals, made orthogonal by Löwdin's method, and our own script averages over energy, so counts and shares are approximate.", "A shell's centre is the mean energy of the middle 80% of its filled states, over all its element's atoms, and its marks are the means around their 10% and 90% points. Its count includes its share of the bonds, so a formally empty shell has one too.", "Energies are from the Fermi level, and states are counted down to −12 eV, or −17 for Ge 4s and Ge 4p. A shell may have gaps between its marks, so its centre is a mean and needn't be a level. Weight in a distant band can pull a mark far out, and the centre too.", "Densities of states are of both spins, and are converged to about 5%, except beside narrow peaks and in dips. Those at the Fermi level are averaged over about 0.1 eV, so beside a steep edge they take in its tail.", "The rest of the states lies in shells that aren't named, such as most elements' outer s, or in no orbital, as between the atoms. Most metals' empty p shells aren't projected on, so their neighbours' counts and shares take in part of that weight."], "structure": {"cell": {"a": 5.682}, "sites": [["Ni", "4a", 0, 0, 0], ["Ge", "8c", 0.25, 0.25, 0.25]], "relaxed_in": "r²SCAN", "starting_structure": "a calculated one from the Alexandria database"}, "values": {"filled_shells": {"Ni 3d": {"electrons_per_atom": 8.9, "centre_eV": -2.71, "lower_mark_eV": -4.4, "upper_mark_eV": -1.5}, "Ge 4s": {"electrons_per_atom": 1.5, "centre_eV": -8.99, "lower_mark_eV": -12.2, "upper_mark_eV": -2.9}, "Ge 4p": {"electrons_per_atom": 2.7, "centre_eV": -4.45, "lower_mark_eV": -9.7, "upper_mark_eV": -1.1}}, "states_at_the_fermi_level_per_eV_per_atom": 0.34, "mean_states_per_eV_per_atom_in_ranges_from_the_fermi_level": {"−1.5 to 0 eV": 0.39, "−0.3 to 0 eV": 0.34, "0 to 0.3 eV": 0.34, "0 to 1.5 eV": 0.4}, "shares_at_the_fermi_level_percent": {"Ni 3d": 39, "Ge 4p": 38, "Ge 4s": 18, "the rest": 5}, "states_at_the_fermi_level_per_eV_per_atom_of_its_element": {"Ni 3d": 0.39, "Ge 4s": 0.094, "Ge 4p": 0.19}}, "ground_state": {"method": "r²SCAN", "program": "our DFT code", "energy_above_hull_meV_per_atom": 63, "magnetic_order": "none"}, "notes_on_the_results": {"notes": ["Within 1.5 eV of the Fermi level the density of states, per eV and atom and averaged over about 0.1 eV, is highest (0.78) at the lower end of that range. Within 1.5 eV of the Fermi level it is lowest (0.26) at the upper end of that range."]}, "run_times": {"this_property": ["Our DFT code, r²SCAN single point with density of states (3 atoms, 11×11×11 k-mesh, 20×20×20 k-mesh for the density of states): 10 s on 4 vCPUs (Intel Xeon)."]}}